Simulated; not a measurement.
{"formula": "La2AuZn4Ge3", "space_group": "P-4m2", "property": "optical response and colour of a metal", "method": {"name": "r²SCAN", "program": "dft", "known_error": "In our tests on 21 metals, its reflectance near 633 nm missed the measured one by 4 percentage points in the median, but by 19 to 28 in copper, TiN and AuAl₂, and in an earlier test by 38 in VN."}, "notes": ["The spectrum is that of independent particles, without local fields or spin–orbit coupling. The free electrons' damping isn't calculated, but taken as 0.1 eV. The transitions between bands are smeared by 0.1 eV, and their lifetimes, which would smooth peaks and dips, are left out.", "A reflectance is a flat surface's at normal incidence, and the colour is that of its mirror reflection in daylight. They and ε are means over polarisations. The film is free-standing and has that mean ε, and the sunlight is AM1.5G. The sphere is far smaller than the wavelength, and a value for a range is a mean over photon energy.", "r²SCAN misplaces the f levels of La, so the transitions from or to them are unreliable.", "The lowest plasmon is taken as the first energy at which ε₁ rises through zero with an ε₂ under 2, or under 5 if that zero is sharp. The strongest peak of energy loss can lie far higher. Over 8 eV ε₁ often grazes zero, so the plasmon can be many eV wide, and another zero could have counted. Its energy hasn't been tested against measurement."], "structure": {"cell": {"a": 4.336, "c": 10.518}, "sites": [["La", "2g", 0, 0.5, 0.2492], ["Au", "1a", 0, 0, 0], ["Zn", "1c", 0.5, 0.5, 0.5], ["Zn", "1d", 0, 0, 0.5], ["Zn", "2g", 0, 0.5, 0.8689], ["Ge", "1b", 0.5, 0.5, 0], ["Ge", "2g", 0, 0.5, 0.6351]], "relaxed_in": "r²SCAN", "starting_structure": "a calculated one from the Alexandria database"}, "values": {"unscreened_plasma_energy_of_free_electrons_eV": 3.46, "least_unscreened_plasma_energy_over_polarisations_eV": 1.38, "polarisation_of_plasmon_and_onset": "across c", "lowest_plasmon_eV": 13.29, "interband_onset_eV": null, "reflectance_percent": {"450 nm": 54, "550 nm": 54, "633 nm": 55, "650 nm": 56}, "permittivity_at_633_nm": {"ε1": 3.6, "ε2": 25}, "interband_ε2": {"0.5 eV": 45, "0.75 eV": 32, "1 eV": 34, "1.25 eV": 27, "1.5 eV": 26, "2 eV": 25, "3 eV": 19, "5 eV": 7.7}, "colour_CIELAB": {"L*": 79, "a*": 0, "b*": 1, "C*": 1}, "sunlight_absorbed_by_an_opaque_piece_percent": 43, "daylight_through_a_10_nm_film_percent": 19, "width_of_hyperbolic_range_eV": 0.0, "absorption_of_a_small_sphere_in_water_um2_per_um3": {"400 to 700 nm": 12, "700 to 1350 nm": 4.7}, "mean_interband_ε2_from_800_to_2500_nm": 31}, "ground_state": {"method": "r²SCAN", "program": "dft", "energy_above_hull_meV_per_atom": 16, "magnetic_order": "none"}, "notes_on_the_results": {"notes": ["The free electrons' plasma energy is 3.46 eV (4.1 across c and 1.4 along c). The plasmon is given for light polarised across c, where the crystal conducts best. That polarisation's ε₁ first rises through zero at 0.99 eV, but with an ε₂ of 29 that is too damped to count as a plasmon. The lowest zero that is sharp, or has little loss, is the plasmon at 13.29 eV.", "For light polarised across c, the ε₂ of the transitions between bands is already over 1 at 0.3 eV, the lowest energy that is looked at, so no onset is given. A clear window, in which it stays under 1 just above the plasmon, is looked for only where the plasmon lies under 5 eV.", "At 633 nm, by axis, ε is 5.8 + 24i across c and −0.87 + 28i along c. Depending on the polarisation, it reflects 54% across c and 59% along c, a contrast of 6 points by the unrounded values.", "The absorption of a small sphere of it in water has no strong, clear peak between 0.5 and 5 eV, but rises to 69 μm² per μm³ by 5 eV. The sphere's plasmon needs ε₁ near −3.5 and a small ε₂.", "From 0.3 eV, the lowest energy that is looked at, to 0.98 eV, ε₁ is negative for one polarisation and positive for another, and that is the widest of several such stretches. But to count as hyperbolic it has to be larger in size than ε₂ in both, and no such range is 0.05 eV wide. Within that stretch it comes nearest at 0.30 eV, where ε is −131 + 121i across c and 50 + 58i along c."]}, "run_times": {"this_property": ["r²SCAN single point with independent-particle optics (10 atoms, 294 k-points, 147-point k-mesh for the optics, 149 bands, k·p interpolation between the k-points): 88 s on 4 vCPUs (AMD EPYC)."]}}